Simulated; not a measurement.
{"formula": "Bi2Sn2Te5", "space_group": "P-3m1", "property": "orbital make-up of the electronic states", "method": {"name": "r²SCAN+rVV10, with Löwdin's projections of the states", "program": "our DFT code", "known_error": "In our tests on 61 crystals, our DFT code and VASP agreed within 0.05 eV on a centre and 1 point on a share nine times in ten, but another choice of orbitals often changes a share by 10 to 60% of itself, and typically moves a centre by 0.1 eV, or by 0.3 for an early metal's d and 0.7 for a metal's p."}, "notes": ["Our DFT code projects the states on free atoms' orbitals, made orthogonal by Löwdin's method, and our own script averages over energy, so counts and shares are approximate.", "A shell's centre is the mean energy of the middle 80% of its filled states, over all its element's atoms, and its marks are the means around their 10% and 90% points. Its count includes its share of the bonds, so a formally empty shell has one too.", "Energies are from the valence-band top, and states are counted down to −17 eV. A shell may have gaps between its marks, so its centre is a mean and needn't be a level. Weight in a distant band can pull a mark far out, and the centre too.", "The shares of the highest filled and the lowest empty state are means over any states that are degenerate with them. Those within 0.3 eV can differ, since a flatter band nearby can outweigh that state.", "The rest of the states lies in shells that aren't named, such as most elements' outer s, or in no orbital, as between the atoms.", "These states are calculated without spin–orbit coupling, which would split Bi 6p, Sn 5p and Te 5p, and could mix or swap the make-up of the band edges.", "The remaining notes are on the crystal's structure and ground state.", "Without spin–orbit coupling, the gap in r²SCAN+rVV10 of a compound of Pb, Bi or Po can be far wider than the real one, as it is in PbTe and Bi₂Te₃.", "With spin–orbit coupling a gap in r²SCAN+rVV10 is usually too narrow, so it needn't be nearer the real one than the gap without."], "structure": {"cell": {"a": 4.43, "c": 17.761}, "sites": [["Bi", "2c", 0, 0, 0.323], ["Sn", "2d", "1/3", "2/3", 0.1048], ["Te", "1a", 0, 0, 0], ["Te", "2d", "1/3", "2/3", 0.4179], ["Te", "2d", "1/3", "2/3", 0.7923]], "relaxed_in": "r²SCAN+rVV10", "starting_structure": "a calculated one from the Open Quantum Materials Database"}, "values": {"filled_shells": {"Bi 6s": {"electrons_per_atom": 2.0, "centre_eV": -11.16, "lower_mark_eV": -13.1, "upper_mark_eV": -5.3}, "Bi 6p": {"electrons_per_atom": 2.6, "centre_eV": null, "lower_mark_eV": null, "upper_mark_eV": -1.9}, "Sn 5s": {"electrons_per_atom": 1.9, "centre_eV": -6.17, "lower_mark_eV": -9.3, "upper_mark_eV": -0.8}, "Sn 5p": {"electrons_per_atom": 2.0, "centre_eV": null, "lower_mark_eV": null, "upper_mark_eV": -1.5}, "Te 5s": {"electrons_per_atom": 1.8, "centre_eV": -11.2, "lower_mark_eV": -12.6, "upper_mark_eV": -7.6}, "Te 5p": {"electrons_per_atom": 4.3, "centre_eV": -2.68, "lower_mark_eV": -5.6, "upper_mark_eV": -0.9}}, "shares_within_0.3_eV_of_the_valence_band_top_percent": {"Te 5p": 64, "Sn 5s": 19, "Sn 5p": 5, "Bi 6p": 5, "Te 5s": 2, "Bi 6s": 2, "the rest": 2}, "shares_within_0.3_eV_of_the_conduction_band_bottom_percent": {"Bi 6p": 44, "Sn 5p": 28, "Te 5p": 14, "Te 5s": 10, "the rest": 4}, "shares_of_the_highest_filled_state_percent": {"Te 5p": 61, "Sn 5s": 15, "Bi 6s": 6, "Bi 6p": 6, "Sn 5p": 5, "Te 5s": 4, "the rest": 3}, "shares_of_the_lowest_empty_state_percent": {"Sn 5p": 35, "Bi 6p": 34, "Te 5s": 22, "Te 5p": 5, "Sn 5s": 1, "the rest": 4}}, "ground_state": {"method": "r²SCAN+rVV10", "program": "our DFT code", "energy_above_hull_meV_per_atom": 3, "magnetic_order": "none"}, "notes_on_the_results": {"notes": ["Part of Bi 6p lies far down, among the s bands, which pull its lower mark down to −9.1 eV, and can pull its centre too, which comes out at −3.79 eV, so neither is given as a value.", "Part of Sn 5p lies far down, among the s bands, which pull its lower mark down to −10.8 eV, and can pull its centre too, which comes out at −3.87 eV, so neither is given as a value."]}, "run_times": {"this_property": ["Our DFT code, r²SCAN+rVV10 single point with density of states (9 atoms, 192 k-points, 900-point k-mesh for the density of states): 26 s on 16 vCPUs (AMD EPYC)."]}}